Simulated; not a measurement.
{"formula": "VNiRhPd", "space_group": "I-4m2", "property": "magnetic ordering temperature, exchange couplings and magnons", "method": {"name": "r²SCAN linear response, with a classical Monte Carlo", "program": "The DFT code and UppASD 6.0.2"}, "notes": ["The spins are turned slightly, with all the electrons free to relax, and the energy is mapped on E = −Σ J e·e over pairs of unit vectors, so a positive J favours parallel spins.", "The response is on a k-mesh of 2,025 points, with 52 empty bands and a smearing of 0.1 eV.", "The model leaves out anisotropy, which can hold a collinear order against a small gain.", "The Curie–Weiss temperature is much rougher than an ordering temperature, and can have the wrong sign where couplings compete.", "A coupling's neighbours are the number of such pairs that an atom of its first site has, on average.", "The remaining notes are on the crystal's structure and ground state.", "r²SCAN can give a metal moments that are too large, or that the real one lacks, and can choose the wrong order."], "caution": "Some of these results are doubtful; see the notes after them.", "structure": {"cell": {"a": 3.636, "c": 7.878}, "sites": [["V", "2a", 0, 0, 0], ["Ni", "2c", 0, 0.5, 0.25], ["Rh", "2b", 0, 0, 0.5], ["Pd", "2d", 0, 0.5, 0.75]], "relaxed_in": "r²SCAN", "starting_structure": "a calculated one from the Alexandria database"}, "values": {"curie_temperature_K": null, "mean_field_temperature_K": null, "curie_weiss_temperature_K": 151, "model_keeps_the_order": false, "magnon_bandwidth_meV": null, "mean_spins_within_spheres_μB": {"V": 0.76}, "chief_couplings": [{"pair": "V–V", "distance_Å": 3.64, "neighbours": 4, "J_meV": -2.0}, {"pair": "V–V", "distance_Å": 4.7, "neighbours": 8, "J_meV": -2.3}, {"pair": "V–V", "distance_Å": 5.14, "neighbours": 4, "J_meV": 11.8}, {"pair": "V–V", "distance_Å": 6.97, "neighbours": 16, "J_meV": 0.44}, {"pair": "V–V", "distance_Å": 7.88, "neighbours": 2, "J_meV": 0.7}, {"pair": "V–V", "distance_Å": 8.66, "neighbours": 8, "J_meV": 0.33}, {"pair": "V–V", "distance_Å": 10.29, "neighbours": 4, "J_meV": 2.9}]}, "ground_state": {"method": "r²SCAN", "program": "dft", "energy_above_hull_meV_per_atom": 95, "magnetic_order": "ferrimagnetic"}, "notes_on_the_results": {"notes": ["In this calculation it is a metal. The moments on Ni (0.61 μB), Rh (0.36 μB) and Pd (0.15 μB) count as induced, and not as spins.", "All of one atom's couplings add up to: V +39.2 meV. The model fades them out between 7 and 14 Å, and each sum is of the faded ones, though the chief couplings are given whole.", "Cooled in UppASD, the model ends in another collinear order, 13 meV per spin below this order. That gain is 39.6% of the cooled state's energy. In that state the V–V pairs at 3.64 Å that are parallel in this order have a mean cosine of −1.00, and the V–V pairs at 4.70 Å that are parallel in this order have a mean cosine of 0.00.", "In a classical Monte Carlo (UppASD) the cooled state orders at 178 K, against 251 K in mean field. Since that state isn't the collinear order that was calculated, neither of its temperatures is given as a value. Couplings from small turns may not hold so far from the calculated order, so they suggest only that turning some spins would lower it. Moments this small change their size as they turn, which the model leaves out, so the temperatures may be wrong by a factor of two or more."]}, "run_times": {"this_property": ["r²SCAN single point (4 atoms, 288 k-points, spin-polarised, light settings): 5 s on 4 vCPUs (Intel Xeon).", "r²SCAN single point with exchange couplings (4 atoms, 2,025 k-points, spin-polarised): 9.3 min on 16 vCPUs (Intel Xeon).", "UppASD, classical Heisenberg Monte Carlo temperature scan with the model's ground state (1 spin and 115 couplings per cell, supercells of some thousands of spins): 42 s on 16 vCPUs (AMD EPYC).", "Together these used 2.7 vCPU-hours."]}}